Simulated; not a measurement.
{"formula": "Co2Si", "space_group": "Pbcm", "property": "electric field gradients and quadrupole couplings", "method": {"name": "r²SCAN", "program": "dft", "known_error": "In our tests on 74 crystals, none a known magnet or with a U, 83 quadrupole couplings lay typically 10% from the measured ones, but small ones can be far off, and in four salts with nearly degenerate d orbitals Fe's Mössbauer splittings were mostly 1.6 to 3 times too large."}, "notes": ["The gradients are for atoms at rest. Vzz is the tensor's principal value of largest size. A coupling is the size of eQVzz/h, for the isotope's tabulated quadrupole moment Q (Stone, IAEA, INDC(NDS)-0833, 2021). A site's number counts its element's sites in the structure's order.", "The gradients are those of the magnetic state, whose order, uneven filling of the orbitals or slight distortion can give a site a gradient or an asymmetry that the structure's symmetry forbids. Where it makes a site's atoms differ, the largest is given. An NQR line leaves out the hyperfine field of that order, which would split it.", "The remaining notes are on the crystal's structure and ground state.", "r²SCAN puts the magnetic metals Cr, Fe and Co too low in energy beside many of their compounds, so one that has been made can seem unstable, most of all where that element is among its competing phases.", "r²SCAN can give a metal moments that are too large, or that the real one lacks, and can choose the wrong order."], "caution": "Some of these results are doubtful; see the notes after them.", "structure": {"cell": {"a": 4.224, "b": 6.617, "c": 4.674}, "sites": [["Co", "4c", 0.1842, 0.25, 0], ["Co", "4d", 0.3343, 0.6003, 0.25], ["Si", "4d", 0.1878, 0.9401, 0.25]], "relaxed_in": "r²SCAN", "starting_structure": "a calculated one from the Alexandria database"}, "values": {"sites": {"Co1": {"Vzz_1e21_V_per_m2": -3.03, "asymmetry": 0.02, "Vzz_axis": "at 77° to its shortest bond (to Si)", "isotope": "59Co", "quadrupole_coupling_size_MHz": 30.8, "highest_NQR_line_MHz": 6.59}, "Co2": {"Vzz_1e21_V_per_m2": -5.8, "asymmetry": 0.58, "Vzz_axis": "towards a neighbouring Si", "isotope": "59Co", "quadrupole_coupling_size_MHz": 58.9, "highest_NQR_line_MHz": 12.2}, "Si": {"Vzz_1e21_V_per_m2": -3.4, "asymmetry": 0.17}}}, "ground_state": {"method": "r²SCAN", "program": "dft", "energy_above_hull_meV_per_atom": 73, "magnetic_order": "antiferromagnetic"}, "notes_on_the_results": {"notes": ["By Löwdin's projections, Co1's d orbitals hold 7.89 electrons, and dxy + dx²−y² − (dxz + dyz)/2 − dz² is +0.04, with z along the axis of Vzz; Co2's d orbitals hold 7.95 electrons, and dxy + dx²−y² − (dxz + dyz)/2 − dz² is −0.12, with z along the axis of Vzz. These counts move charge from anions to cations, so they compare only between sites with like neighbours, and to about 0.03 electron. A positive imbalance makes Vzz more positive, but uneven p orbitals, which aren't counted, often outweigh it.", "At Si, a coarser mesh of k-points may change the gradient by up to a quarter, or by 0.04 × 10²¹ V/m² where it is small.", "The remaining notes are on the crystal's structure and ground state.", "The crystal's relaxation began in space group P6_3/mmc with 6 atoms in the primitive cell, and didn't keep that symmetry.", "Another structure of this formula, a measured one (COD 9009209) in space group Pnma, lies 69 meV per atom below the crystal.", "Against the structure on which the magnetic orders were first compared, the lowest one's relaxation strains the crystal by up to 5.3% and shifts atoms by up to 0.36 Å."]}, "run_times": {"this_property": ["r²SCAN single point with electric field gradients, 2 runs (24 atoms, spin-polarised): 48 s (360 k-points) and 87 s (700 k-points) on 16 vCPUs (AMD EPYC).", "r²SCAN single point (24 atoms, 480 k-points, spin-polarised): 90 s on 16 vCPUs (AMD EPYC).", "Together these used 60 vCPU-minutes."]}}